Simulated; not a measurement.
{"formula": "PbLaPaO2", "space_group": "I4mm", "property": "plasma frequency and Fermi velocity", "method": {"name": "r²SCAN", "program": "The DFT code and BoltzTraP2 26.3.1", "known_error": "In our tests on 28 metals, its plasma frequencies missed the measured ones by 13% in the median and were mostly too high, most of all in the magnets Fe and FeSn, at 1.7 and 2.6 times the measured."}, "notes": ["BoltzTraP2 interpolated the bands from 180 irreducible k-points. The sums over the Fermi surface are at 300 K, without spin–orbit coupling. The plasma frequency is Drude's, unscreened. All electrons are taken to have one mean free path λ, which isn't calculated. Correlations that make electrons heavier are left out.", "In reality an actinide's 5f bands are much changed by spin–orbit coupling and by correlation, which are left out, so these figures are only a rough guide wherever those bands reach the Fermi level.", "These are the figures of the magnetic order that is given, and can change much with that order.", "The remaining notes are on the crystal's structure and ground state.", "Few compounds of Pa have been made, so a missing competing phase is likelier than usual.", "A partly filled 5f shell has several states in r²SCAN, and a calculation can end in one that is up to 0.1 eV per atom above the lowest, with another gap and another ranking of the magnetic orders. In our tests, r²SCAN's volumes for metals with moments on uranium, plutonium or americium ran from 6% too small to 15% too large.", "The ground state's moments on protactinium are the spins alone, without the orbital moments that spin–orbit coupling brings. The real moments on protactinium, and their order, may be quite different, and in many such metals they vanish.", "DFT can miss strong correlation in the 5f bands of protactinium, so the real states at the Fermi level may be quite different.", "Without a U, r²SCAN can turn an insulating oxide or halide with moments into a metal.", "r²SCAN can give a metal moments that are too large, or that the real one lacks, and can choose the wrong order."], "structure": {"cell": {"a": 3.961, "c": 13.572}, "sites": [["Pb", "2a", 0, 0, 0], ["La", "2a", 0, 0, 0.3434], ["Pa", "2a", 0, 0, 0.6542], ["O", "4b", 0, 0.5, 0.2349]], "relaxed_in": "r²SCAN", "starting_structure": "a guess, made by putting other elements into another crystal's structure, and relaxing or resizing it with learned potentials"}, "values": {"plasma_frequency_eV": 2.94, "rms_fermi_velocity_1e5_m_per_s": 3.09, "resistivity_times_mean_free_path_1e-16_ohm_m2": 24.8, "lowest_plasma_frequency_eV": 1.17, "highest_plasma_frequency_eV": 3.51, "resistivity_times_mean_free_path_along_best_axis_1e-16_ohm_m2": 19.2, "resistivity_times_mean_free_path_along_worst_axis_1e-16_ohm_m2": 59.5, "spin_polarisation_of_current_percent": -54}, "ground_state": {"method": "r²SCAN", "program": "dft", "energy_above_hull_meV_per_atom": 0, "magnetic_order": "ferromagnetic"}, "notes_on_the_results": {"notes": ["The plasma frequency is 3.51 eV in the ab plane and 1.17 along c, with a root mean square of 2.94.", "The resistivity times λ is 19.2 × 10⁻¹⁶ Ω m² in the ab plane and 59.5 along c, with a harmonic mean of 24.8.", "The mean plasma frequency is 1.41 eV for the majority spin and 2.58 eV for the minority spin, which add in squares. In these sums the two spins have 0.63 and 0.10 states per eV and atom, with root-mean-square velocities of 1.60 and 7.27 × 10⁵ m/s. With one relaxation time, the current's spin polarisation is 54%, in favour of the minority spin.", "The remaining notes are on the crystal's structure and ground state.", "Spin–orbit coupling takes the ground state's largest spin moment from 0.64 to 0.43 μB."]}, "run_times": {"this_property": ["r²SCAN single point with band energies, 3 runs (5 atoms, 1,600 k-points, spin-polarised): from 27 s (bands at 180 k-points) to 36 s (bands at 320 k-points) on 16 vCPUs (Intel Xeon), summing to 92 s.", "BoltzTraP2, band interpolation and Boltzmann transport, 2 runs (5 atoms, 6 bands): 6 s (180 irreducible k-points) and 8 s (87 irreducible k-points) on 4 vCPUs (Intel Xeon).", "Together these used 25 vCPU-minutes."]}}